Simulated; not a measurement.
{"formula": "CaTa6C3S6", "space_group": "C2/m", "property": "electric field gradients and quadrupole couplings", "method": {"name": "r²SCAN", "program": "dft", "known_error": "In our tests on 74 crystals, 83 quadrupole couplings of various elements lay typically 10% from the measured ones, and within 25% four times in five, though small ones can be far off."}, "notes": ["The gradients are for atoms at rest. Vzz is the tensor's principal value of largest size. A coupling is the size of eQVzz/h, for the isotope's tabulated quadrupole moment Q (Stone, IAEA, INDC(NDS)-0833, 2021). A site's number counts its element's sites in the structure's order.", "Spin–orbit coupling is left out, which can move the gradients at and beside Ta. In our tests it moved some heavy elements' by next to nothing, and Bi's in Bi₂Se₃ by over half."], "caution": "Some of these results are doubtful; see the notes after them.", "values": {"sites": {"Ca": {"Vzz_1e21_V_per_m2": -2.63, "asymmetry": 0.0, "isotope": "43Ca", "quadrupole_coupling_size_MHz": 2.6, "highest_NQR_line_MHz": 0.557}, "Ta1": {"Vzz_1e21_V_per_m2": -4.09, "asymmetry": 0.01, "isotope": "181Ta", "quadrupole_coupling_size_MHz": 313, "highest_NQR_line_MHz": 67.1}, "Ta2": {"Vzz_1e21_V_per_m2": -4.51, "asymmetry": 0.03, "isotope": "181Ta", "quadrupole_coupling_size_MHz": 346, "highest_NQR_line_MHz": 74.1}, "C1": {"Vzz_1e21_V_per_m2": 0.24, "asymmetry": 0.04}, "C2": {"Vzz_1e21_V_per_m2": 0.24, "asymmetry": 0.05}, "S1": {"Vzz_1e21_V_per_m2": -0.69, "asymmetry": 0.27, "Vzz_axis": "along b", "isotope": "33S", "quadrupole_coupling_size_MHz": 1.16, "highest_NQR_line_MHz": 0.588}, "S2": {"Vzz_1e21_V_per_m2": -0.66, "asymmetry": 0.09, "Vzz_axis": "at 48° to its shortest bond (to Ta)", "isotope": "33S", "quadrupole_coupling_size_MHz": 1.1, "highest_NQR_line_MHz": 0.552}}}, "structure": {"cell": {"a": 5.753, "b": 9.983, "c": 9.734, "beta": 101.36}, "sites": [["Ca", "2a", 0, 0, 0], ["Ta", "4i", 0.1269, 0, 0.382], ["Ta", "8j", 0.1269, 0.3334, 0.3814], ["C", "2d", 0, 0.5, 0.5], ["C", "4h", 0, 0.1671, 0.5], ["S", "4i", 0.2667, 0, 0.7894], ["S", "8j", 0.2382, 0.1683, 0.2109]], "relaxed_in": "r²SCAN", "starting_structure": "a guess, made by putting other elements into another crystal's structure, and relaxing or resizing it with learned potentials"}, "ground_state": {"method": "r²SCAN", "program": "dft", "energy_above_hull_meV_per_atom": 0, "magnetic_order": "none"}, "notes_on_the_results": {"notes": ["By Löwdin's projections, S1's p orbital along the axis of Vzz holds 1.53 electrons, and the two across it 1.55 each on average; S2's p orbital along the axis of Vzz holds 1.53 electrons, and the two across it 1.55 each on average. These counts move charge from anions to cations, so they compare only between sites with like neighbours, and to about 0.03 electron. In our tests an imbalance of under 0.2 electron followed the gradient poorly.", "At Ca, Ta1, Ta2, C1 and C2, a coarser mesh of k-points may change the gradient by up to a quarter, or by 0.04 × 10²¹ V/m² where it is small."]}, "run_times": {"this_property": ["r²SCAN single point with electric field gradients, 2 runs (16 atoms): 15 s (320 k-points) and 21 s (768 k-points) on 16 vCPUs (AMD EPYC).", "r²SCAN single point (16 atoms, 336 k-points): 63 s on 16 vCPUs (Intel Xeon).", "Together these used 26 vCPU-minutes."]}}